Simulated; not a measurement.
{"property": "migration barrier, by several methods", "host": "ZrO2", "host_structure": "monoclinic", "defect": "interstitial As", "charge": -1, "unpaired_electrons": 0, "definition": "The highest point of the lowest path that was found on which the guest can travel without end in at least one direction, counted from the defect's lowest form (a form is a relaxed local minimum), at a fixed charge and spin. As for diffusion in equilibrium, the path needn't pass through that form, though a guest that starts there has to get out of it first. The guest may take a host atom's site while that atom stays beside it (within 3.3 Å for the lowest form, unless the path has a lower one, and about 4.7 Å on the way, or 0.3 Å more in the larger cell). It leaves out the energy to form the defect, and any trapping at others. That path is r²SCAN's, for travel within the (1 0 0) plane. A rough first look in r²SCAN tried the charges +5, +3, +1 and −1. This one was taken as the lowest of those over part of the gap. It needn't be the stable one at a given Fermi level.", "in_every_method": "The structures are r²SCAN's, in fixed supercells on the host's r²SCAN lattice, and the other methods' values are at those. A method shares the doubts of those that it builds on. There is no zero-point, thermal or spin–orbit term, and the two functionals have no added dispersion term. The values are for supercells with no spin polarisation, and a state with opposite moments on two parts of the defect can be lower. A charged cell has a uniform background, and no correction, which would nearly cancel in a barrier.", "check_against_measurements": "The only measured barriers of interstitials in oxides were of H, Li and He in TiO₂, SnO₂ and In₂O₃. The methods agreed far better with each other than with those. The search can miss a lower form or path, which no later method would mend, and a measured barrier can include trapping or be along a harder direction.", "methods": [{"method": "r²SCAN", "program": "dft", "how": "Plane-wave PAW DFT, on the host's r²SCAN lattice, with the supercell fixed and all atoms free. Forms were relaxed from many starts and joined by climbing-image elastic bands, in r²SCAN at 420 eV, in 96 sites with one mean-value k-point. The search then went on from its low forms and hops in 240 sites with the Γ point. In all it took 261 relaxations and 192 bands in r²SCAN. r²SCAN's barrier is from single points on the deciding structures, at 520 eV with one mean-value k-point. Those runs were made earlier, and aren't among the times below.", "known_error": "It missed 5 measured barriers in oxides by 0.42 eV on average (at worst 1.16 too low).", "barrier_eV": 1.74}, {"method": "HSE06", "program": "dft", "how": "r²SCAN's value, plus the change from r²SCAN to HSE06 in self-consistent single points, in 96 sites at 520 eV with one mean-value k-point.", "known_error": "It missed 5 measured barriers in oxides by 0.44 eV on average (at worst 1.17 too low).", "barrier_eV": 1.57}, {"method": "RPA+ on r²SCAN's orbitals", "program": "dft", "how": "r²SCAN's value, plus the change from r²SCAN to exact exchange with random-phase correlation and a local short-range correction, evaluated once on r²SCAN's orbitals. That is for the whole cell of 96 sites at 500 eV, without the cores' correlation, at the one k-point (½, ½, 0).", "known_error": "It missed 5 measured barriers in oxides by 0.47 eV on average (at worst 1.16 too low). Another k-point moved its change by up to 0.24 eV in a test with a small gap, and by 0.03 or less in four others.", "barrier_eV": 1.86, "each_run_with_its_scf": ["29.5 minutes on 32 vCPUs, with 28 GiB", "28.5 minutes on 32 vCPUs, with 28 GiB"]}, {"method": "RPA+ on HSE06's orbitals", "program": "dft", "how": "HSE06's value, plus the change from HSE06 to exact exchange with random-phase correlation and a local short-range correction, evaluated once on HSE06's orbitals. That is for the whole cell of 96 sites at 500 eV, without the cores' correlation, at the one k-point (½, ½, 0).", "known_error": "It missed 5 measured barriers in oxides by 0.47 eV on average (at worst 1.16 too low). Other k-points moved its change by up to 0.05 eV in five hops in Si and Ge.", "barrier_eV": 1.85, "each_run_with_its_scf": ["39.9 minutes on 32 vCPUs, with 40 GiB", "39.2 minutes on 32 vCPUs, with 40 GiB"]}, {"method": "CCSD(T) embedded in RPA+", "program": "dft", "how": "The value in RPA+ on HSE06's orbitals, plus the change when coupled cluster with singles, doubles and perturbative triples replaces it for 64 electrons on and around 1 As, 3 O and 3 Zr, in the same cell and at the same k-point. It keeps about 8 to 11 virtual natural orbitals for each occupied one, with an MP2 correction for more. The rest of the crystal stays in RPA+.", "known_error": "It missed 5 measured barriers in oxides by 0.46 eV on average (at worst 1.13 too low). A larger region or more virtual orbitals moved it by up to 0.03 eV in five simple closed-shell hops.", "barrier_eV": 1.95, "each_run_with_its_scf_and_rpa": ["88.8 minutes on 32 vCPUs, with 41 GiB", "83.7 minutes on 32 vCPUs, with 40 GiB"]}], "warnings_in_those_runs": {"correlation_precision": "With these settings, the correlated method runs partly below double precision."}, "structures": {"about": "r²SCAN's places in the smaller cell, in Å, of the atoms near the change, at the minimum and then at the saddle, where like atoms are paired by nearness. The saddle needn't lie beside the minimum, so the arrows needn't show a single hop, and an atom's periodic image may be nearer to the guest than the place that is shown. A star marks CCSD(T)'s region.", "unit_cell_ang": [[5.154, 0.0, 0.0], [0.0, 5.226, 0.0], [-0.872, 0.0, 5.259]], "supercell_ang": [[-1.744, 0.0, 10.518], [9.436, 0.0, 5.259], [-0.872, 10.451, 5.259]], "atoms": ["As* 0.00 0.00 0.00 → 0.78 1.27 1.28", "O* 1.46 1.60 1.63 → 2.41 2.18 1.05", "O* -0.78 -1.40 1.02 → -0.62 -0.91 0.95", "Zr* 2.50 2.48 3.21 → 2.48 2.49 3.15", "Zr* 2.85 0.25 0.58 → 3.07 0.29 0.47", "Zr* 0.65 2.98 0.16 → 0.66 3.20 -0.08", "O* 1.83 4.03 1.79 → 1.78 4.23 1.83", "O 3.66 0.88 2.50 → 3.60 0.76 2.56", "Zr 0.23 -0.17 2.71 → 0.19 -0.38 3.02", "O 1.76 1.37 -1.09 → 1.92 1.34 -1.28", "Zr -2.41 0.24 0.58 → -2.25 0.28 0.56", "O 4.09 1.77 -0.15 → 4.36 1.60 -0.39", "O -1.27 2.20 -0.05 → -1.23 1.89 -0.21", "Zr 0.76 -2.50 0.03 → 0.67 -2.31 0.18", "O 0.89 1.29 4.18 → 0.92 1.26 4.21", "O -1.54 0.86 2.46 → -1.56 0.81 2.56", "Zr 1.09 -0.22 -2.50 → 1.13 -0.13 -2.49", "O 2.26 4.03 -0.86 → 2.33 4.11 -0.99", "O 0.06 -1.97 -2.00 → -0.08 -1.64 -1.74", "O 1.84 -1.33 1.78 → 1.74 -1.41 1.90", "O 2.41 -1.29 -0.92 → 2.25 -1.22 -0.81", "O -0.62 0.96 -2.79 → -0.62 0.93 -2.79", "O 4.65 4.41 0.81 → 4.60 4.35 0.83", "O 4.23 3.54 3.44 → 4.20 3.54 3.43", "O -2.91 -1.26 -0.87 → -2.91 -1.21 -0.83"]}, "run_times": ["r²SCAN single point, in the DFT code, 2 runs (97 atoms): 8 to 13 s each on 16 vCPUs (AMD EPYC).", "HSE06 single point, in the DFT code, 2 runs (97 atoms): 56 to 62 s each on 16 vCPUs (AMD EPYC, Intel Xeon).", "RPA+ single point on r²SCAN's orbitals, in the DFT code, 2 runs (97 atoms): 1,709 to 1,770 s each on 32 vCPUs (AMD EPYC).", "RPA+ single point on HSE06's orbitals, in the DFT code, 2 runs (97 atoms): 2,354 to 2,395 s each on 32 vCPUs (AMD EPYC).", "CCSD(T) within RPA+ single point on HSE06's orbitals, in the DFT code, 2 runs (97 atoms): 5,024 to 5,327 s each on 32 vCPUs (AMD EPYC)."]}